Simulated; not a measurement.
{"material": "amorphous SiO₂/largely crystalline HfO₂ with an oxide layer of 75% Dy and 25% Cs", "family": "dipole layers between amorphous silica and largely crystalline hafnia", "design": {"dopant": "Dy", "codopant": "Cs", "share": 25}, "added_cations_1e14_per_cm2": {"Cs": 1.81, "Dy": 5.44}, "method": "Learned potentials made this structure. NEP89 quenched the two films, and PET-MAD relaxed them, and then, with every mass set to 25 u, melted the middle of the stack at 5000 K, held it at 3200 K for 4.5 ps, cooled it to 1400 K in 9 ps and then to 100 K, and relaxed it. r²SCAN in our DFT code at 500 eV (PAW, Γ point, dipole correction) then relaxed it for up to 12 steps, towards 0.12 eV/Å. Atoms tagged 0 stayed where the potentials put them, and those tagged 2 moved as one body. The undoped stacks' and crystalline oxides' values were calculated beforehand in our DFT code, with the same PAW files. A threshold shift is the vacuum step of a blank, which is the same stack with a layer of HfO₂, less this stack's. The learned potential is poor for open 4f shells, so it melted Y in place of Dy, and only the DFT relaxation tells the two apart. There Dy is trivalent, with its 4f electrons held in the core, so their levels are left out of the gap.", "check_against_measurements": "This method missed its check: for six elements, differences between mean shifts were 0.32 V off, where 0.25 was allowed and predicting no change gives 0.44. That supports a large change's direction, and not its size. The other quantities are unchecked. No measured shift was compared for Cs. Measured with Dy alone, in other stacks: about −0.25 V from a 1 nm cap, of which an unknown share reached the interface (Van Elshocht et al., Journal of Vacuum Science and Technology B 27, 209, 2009).", "limits": "There is no silicon channel, gate metal or fixed charge, and the layer was put at the interface by hand. The potentials have no explicit long-range electrostatics. PET-MAD's energies favour large dipoles more than r²SCAN's do, so it probably exaggerates differences between layers. The slab's free faces can set its gap. The melt's height is fixed by an assumed volume for each oxide, which the added thickness mostly repeats.", "note": "This is one small glass. Its step scatters from glass to glass by 0.6 to 1.2 V, depending on the layer, so only the mean of many is a prediction. A state's shares are as our DFT code divides it among the atoms, and another division would give other shares.", "caution": "Some of these results are doubtful; see the notes after them.", "zero_of_the_shifts": "The blank only adds HfO₂ to HfO₂, which should shift nothing, yet its vacuum step lies 0.26 ± 0.05 V from that of the stack with no layer, for an unknown cause. So the zero of these shifts is unsure by about that much, and those from the blank were mostly more negative than the measured ones.", "threshold_shift_of_all_cells_V": {"mean": -0.76, "standard_error": 0.079, "cells": 125, "mean_from_the_stack_with_no_layer": -0.489}, "r2SCAN": {"vacuum_step_hafnia_less_silica_eV": -1.19, "slab_gap_eV": 4.434, "highest_filled_state_shares": {"O": 0.95, "Si": 0.0, "Hf": 0.04, "Dy": 0.0, "Cs": 0.0}, "lowest_empty_state_shares": {"O": 0.47, "Si": 0.02, "Hf": 0.09, "Dy": 0.34, "Cs": 0.08}, "threshold_shift_V": -0.105, "largest_force_left_eV_per_angstrom": 0.102, "dopants": {"Cs": {"effective_coordination_number": 8.32, "oxygen_bond_angstrom": 3.268, "share_of_its_oxygens_on_Si": 0.69, "share_of_its_oxygens_on_Hf": 0.31}, "Dy": {"effective_coordination_number": 4.75, "oxygen_bond_angstrom": 2.227, "share_of_its_oxygens_on_Si": 0.45, "share_of_its_oxygens_on_Hf": 0.5}}, "Si_O_Si_bridges": 43, "oxygens_on_one_Si": 10, "O_O_bonds": 0}, "structure_from_the_learned_potentials": {"cell_angstrom": [10.5, 10.5, 29.0], "elements": "O O Si O O O O Si O O O Si O O O Si O Si Si O O O O O O O Si O Si Si O O O Si O O Si O Si O Si O O O O Si O O Si O Si O O O O Si O O Si O O Si Si O O Si Si O Si Si O O O O Hf O O O O O O O O O Hf Hf O Hf Hf O O Hf O Hf O O O Hf O Hf Hf O O O O O O Hf Hf O O O Hf Hf O O Hf O Hf O O Hf O O O Hf O O O O Hf Hf O Hf O O O Hf O O O O Hf Hf Dy O Dy O Dy O O O O O Dy Dy Cs O O Dy Cs O", "tags": "100010011000011001001011001001101010111110011001111100111000010011110011221211122212221211122112112121212221221112121211222212211112221121112121111111111111111111", "positions_angstrom": [[6.436, 9.01, 9.688], [10.329, 9.98, 5.242], [3.38, 1.358, 5.945], [6.757, 5.049, 8.139], [0.679, 9.338, 9.774], [6.169, 8.656, 5.442], [4.841, 9.188, 7.624], [3.223, 8.809, 11.82], [5.381, 6.298, 13.307], [3.032, 5.545, 5.017], [8.821, 7.913, 5.318], [7.364, 7.682, 5.985], [7.902, 3.769, 6.17], [8.662, 7.412, 9.913], [3.094, 2.039, 10.287], [0.332, 0.782, 6.06], [10.494, 8.426, 7.35], [4.116, 2.062, 9.003], [10.331, 9.633, 8.44], [9.469, 2.91, 8.166], [9.07, 4.352, 10.293], [4.723, 3.605, 8.766], [5.792, 5.609, 10.574], [5.175, 0.827, 9.303], [10.488, 4.592, 6.462], [1.016, 7.548, 5.051], [10.196, 3.666, 9.39], [3.54, 8.05, 5.679], [9.413, 3.357, 6.606], [6.363, 5.967, 12.113], [7.325, 4.65, 12.431], [0.295, 0.471, 7.664], [8.811, 2.549, 12.148], [10.304, 8.426, 5.72], [2.702, 7.325, 11.594], [1.853, 0.997, 5.625], [0.363, 9.588, 11.341], [7.487, 7.201, 12.13], [1.873, 2.762, 11.15], [6.816, 3.245, 10.31], [10.082, 1.607, 12.626], [9.912, 2.078, 5.738], [6.963, 6.157, 5.682], [1.134, 2.134, 12.509], [0.749, 4.813, 8.919], [3.625, 4.202, 5.783], [1.872, 6.428, 7.182], [1.784, 9.666, 12.125], [7.811, 8.462, 9.011], [3.972, 9.317, 10.409], [5.996, 4.406, 9.455], [9.965, 0.403, 11.542], [3.558, 1.579, 7.552], [3.666, 2.724, 5.094], [8.11, 2.194, 18.172], [5.021, 9.69, 9.203], [2.324, 4.206, 11.6], [4.324, 0.111, 5.478], [2.386, 6.914, 5.699], [5.187, 4.408, 6.151], [7.48, 7.823, 7.585], [9.005, 7.179, 11.506], [4.714, 9.126, 6.023], [2.556, 3.998, 7.007], [9.895, 8.469, 12.02], [8.029, 3.691, 11.334], [4.485, 4.429, 16.643], [0.597, 2.587, 10.139], [6.7, 4.818, 6.528], [1.29, 4.928, 7.418], [9.903, 5.979, 12.018], [8.76, 9.77, 8.832], [6.413, 5.742, 23.919], [1.163, 8.496, 22.158], [2.924, 3.199, 18.842], [1.154, 5.769, 21.967], [1.329, 6.6, 14.646], [1.776, 1.591, 18.011], [8.101, 4.723, 18.342], [4.666, 8.498, 22.146], [4.665, 0.523, 21.961], [6.413, 0.492, 23.914], [6.392, 9.879, 20.22], [2.91, 5.744, 23.912], [9.915, 9.616, 22.456], [8.161, 1.779, 23.551], [2.953, 4.609, 20.354], [8.162, 7.028, 23.548], [1.243, 0.581, 19.84], [6.335, 4.61, 20.237], [1.225, 4.39, 18.493], [4.663, 1.781, 23.545], [4.661, 3.247, 22.156], [4.73, 0.664, 19.884], [6.447, 1.906, 20.065], [9.912, 8.181, 23.983], [5.947, 3.804, 16.503], [8.162, 0.763, 19.802], [6.41, 8.184, 23.97], [4.705, 6.082, 19.885], [4.662, 7.033, 23.54], [8.17, 7.426, 18.11], [6.41, 2.934, 23.98], [2.883, 7.127, 20.079], [1.158, 3.244, 22.155], [9.91, 5.739, 23.919], [8.168, 8.493, 22.158], [9.755, 8.759, 18.349], [9.908, 4.363, 22.448], [9.909, 2.932, 23.976], [4.539, 9.979, 18.197], [9.878, 4.675, 20.276], [8.204, 6.134, 19.802], [2.909, 4.364, 22.448], [9.843, 9.892, 20.243], [2.916, 8.183, 23.969], [2.947, 8.455, 18.476], [9.916, 0.491, 23.927], [9.746, 3.497, 18.502], [1.514, 6.92, 17.879], [2.91, 2.933, 23.975], [2.916, 9.616, 22.444], [8.168, 0.518, 21.97], [4.664, 5.768, 21.963], [6.459, 7.167, 19.968], [1.161, 1.78, 23.547], [2.917, 0.492, 23.912], [10.328, 3.473, 16.559], [4.644, 2.09, 18.317], [4.671, 7.365, 18.277], [6.45, 3.337, 18.58], [6.412, 4.365, 22.45], [8.159, 3.24, 22.156], [1.159, 7.03, 23.547], [2.914, 1.836, 20.279], [10.159, 9.335, 16.394], [8.16, 5.768, 21.966], [1.195, 5.982, 19.823], [6.191, 8.37, 16.247], [2.998, 9.801, 20.272], [1.158, 0.521, 21.966], [1.194, 9.574, 18.491], [6.419, 9.616, 22.445], [6.398, 8.547, 18.213], [1.305, 8.902, 15.064], [9.704, 1.159, 14.11], [1.484, 5.922, 12.489], [3.913, 5.733, 15.899], [10.408, 1.23, 16.099], [10.033, 7.184, 19.776], [8.106, 9.976, 18.257], [4.045, 9.014, 13.207], [3.172, 3.418, 16.564], [10.082, 1.857, 19.676], [3.36, 0.796, 16.668], [1.618, 5.286, 16.369], [8.117, 5.744, 15.37], [1.748, 0.561, 15.338], [4.497, 4.683, 18.325], [4.657, 7.66, 14.949], [6.732, 0.034, 12.334], [3.058, 8.847, 16.307]]}, "structure_after_r2SCAN": {"cell_angstrom": [10.5, 10.5, 29.0], "elements": "O O Si O O O O Si O O O Si O O O Si O Si Si O O O O O O O Si O Si Si O O O Si O O Si O Si O Si O O O O Si O O Si O Si O O O O Si O O Si O O Si Si O O Si Si O Si Si O O O O Hf O O O O O O O O O Hf Hf O Hf Hf O O Hf O Hf O O O Hf O Hf Hf O O O O O O Hf Hf O O O Hf Hf O O Hf O Hf O O Hf O O O Hf O O O O Hf Hf O Hf O O O Hf O O O O Hf Hf Dy O Dy O Dy O O O O O Dy Dy Cs O O Dy Cs O", "tags": "100010011000011001001011001001101010111110011001111100111000010011110011221211122212221211122112112121212221221112121211222212211112221121112121111111111111111111", "positions_angstrom": [[6.47, 8.982, 9.703], [10.329, 9.98, 5.242], [3.38, 1.358, 5.945], [6.757, 5.049, 8.139], [0.755, 9.229, 9.696], [6.169, 8.656, 5.442], [4.841, 9.188, 7.624], [3.342, 8.719, 11.625], [5.435, 6.221, 13.108], [3.032, 5.545, 5.017], [8.821, 7.913, 5.318], [7.364, 7.682, 5.985], [7.902, 3.769, 6.17], [8.704, 7.345, 9.82], [3.166, 1.874, 10.228], [0.332, 0.782, 6.06], [10.494, 8.426, 7.35], [4.193, 2.03, 8.966], [10.331, 9.633, 8.44], [9.469, 2.91, 8.166], [9.122, 4.282, 10.318], [4.723, 3.605, 8.766], [5.868, 5.552, 10.505], [5.33, 0.859, 9.176], [10.488, 4.592, 6.462], [1.016, 7.548, 5.051], [10.24, 3.648, 9.372], [3.54, 8.05, 5.679], [9.413, 3.357, 6.606], [6.471, 5.851, 12.006], [7.365, 4.505, 12.366], [0.295, 0.471, 7.664], [8.839, 2.405, 12.065], [10.304, 8.426, 5.72], [2.932, 7.27, 11.146], [1.853, 0.997, 5.625], [0.417, 9.503, 11.244], [7.64, 7.03, 12.074], [1.998, 2.684, 11.057], [6.857, 3.16, 10.208], [10.179, 1.543, 12.483], [9.912, 2.078, 5.738], [6.963, 6.157, 5.682], [1.198, 2.155, 12.418], [0.744, 4.846, 8.922], [3.625, 4.202, 5.783], [1.872, 6.428, 7.182], [1.819, 9.423, 12.073], [7.833, 8.444, 9.005], [4.025, 9.472, 10.341], [6.029, 4.35, 9.414], [10.161, 0.403, 11.336], [3.558, 1.579, 7.552], [3.666, 2.724, 5.094], [8.626, 2.041, 17.573], [5.116, 9.735, 9.163], [2.613, 4.074, 11.468], [4.324, 0.111, 5.478], [2.386, 6.914, 5.699], [5.187, 4.408, 6.151], [7.48, 7.823, 7.585], [9.118, 7.114, 11.383], [4.714, 9.126, 6.023], [2.556, 3.998, 7.007], [9.826, 8.505, 11.915], [8.047, 3.545, 11.262], [4.953, 4.206, 16.08], [0.722, 2.592, 10.04], [6.7, 4.818, 6.528], [1.29, 4.928, 7.418], [10.14, 6.005, 11.842], [8.779, 9.762, 8.874], [6.933, 5.584, 23.316], [1.683, 8.338, 21.556], [3.43, 3.02, 18.28], [1.675, 5.61, 21.364], [1.747, 6.494, 14.207], [2.288, 1.39, 17.461], [8.604, 4.58, 17.735], [5.187, 8.34, 21.544], [5.186, 0.364, 21.359], [6.934, 0.334, 23.312], [6.916, 9.722, 19.61], [3.431, 5.585, 23.31], [10.436, 9.458, 21.853], [8.682, 1.621, 22.949], [3.481, 4.453, 19.759], [8.682, 6.87, 22.946], [1.75, 0.405, 19.266], [6.861, 4.461, 19.631], [1.735, 4.192, 17.945], [5.183, 1.622, 22.943], [5.182, 3.088, 21.554], [5.249, 0.522, 19.293], [6.97, 1.756, 19.47], [10.433, 8.022, 23.381], [6.435, 3.642, 15.901], [8.682, 0.612, 19.206], [6.931, 8.025, 23.368], [5.208, 5.918, 19.274], [5.183, 6.874, 22.938], [8.646, 7.277, 17.541], [6.931, 2.775, 23.377], [3.416, 6.968, 19.516], [1.679, 3.085, 21.553], [10.43, 5.58, 23.316], [8.689, 8.334, 21.556], [10.246, 8.582, 17.784], [10.428, 4.204, 21.846], [10.43, 2.773, 23.374], [5.048, 9.822, 17.639], [10.377, 4.511, 19.684], [8.691, 5.974, 19.214], [3.43, 4.206, 21.846], [10.337, 9.734, 19.663], [3.436, 8.024, 23.367], [3.446, 8.317, 17.949], [10.436, 0.332, 23.325], [10.24, 3.36, 17.928], [2.045, 6.712, 17.33], [3.431, 2.774, 23.373], [3.436, 9.457, 21.842], [8.689, 0.359, 21.368], [5.184, 5.61, 21.361], [6.937, 7.018, 19.374], [1.681, 1.621, 22.945], [3.438, 0.333, 23.31], [10.847, 3.33, 16.011], [5.157, 1.921, 17.743], [5.17, 7.196, 17.611], [6.963, 3.177, 17.979], [6.933, 4.206, 21.848], [8.68, 3.081, 21.553], [1.68, 6.872, 22.945], [3.428, 1.674, 19.716], [10.656, 9.15, 15.873], [8.68, 5.609, 21.364], [1.717, 5.815, 19.23], [6.701, 8.39, 15.689], [3.518, 9.646, 19.685], [1.679, 0.363, 21.364], [1.679, 9.375, 17.967], [6.94, 9.457, 21.842], [6.899, 8.436, 17.671], [1.794, 8.798, 14.477], [9.843, 0.957, 13.918], [1.763, 5.866, 12.11], [4.286, 5.516, 15.449], [10.86, 1.01, 15.763], [10.535, 7.0, 19.184], [8.626, 9.842, 17.66], [4.057, 8.831, 13.076], [3.669, 3.168, 16.005], [10.601, 1.678, 19.038], [3.829, 0.658, 16.081], [2.071, 5.057, 15.811], [8.672, 5.668, 14.892], [2.147, 0.459, 14.825], [5.006, 4.48, 17.751], [4.974, 7.515, 14.781], [7.229, -0.433, 12.889], [3.464, 8.8, 15.861]]}, "notes_on_the_results": {"known_limit": "Where our DFT code holds a lanthanide's 4f shell in the core, it uses pslibrary's PAW files with an added f projector. That projector was set by agreement with VASP, so a repeat in VASP isn't wholly independent. "}, "run_times": ["melt and quench of 2 cells with the learned potential PET-MAD, 64 runs (162 atoms): 1,912 to 5,877 s each on 4 vCPUs (AMD EPYC, Intel Xeon).", "r²SCAN relaxation in our DFT code, 126 runs (162 atoms): 134 to 1,678 s each on 16 vCPUs (AMD EPYC, Intel Xeon).", "HSE06 single point in our DFT code, 4 runs (162 atoms): 499 to 772 s each on 16 vCPUs (AMD EPYC)."]}